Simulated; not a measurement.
{"title": "A matched pair for the selective deposition of Ru: Ru(tmm)(CO)₃, with SiMe₂(NMe₂)₂ as the inhibitor, on Ru(0001) and on SiOCH", "precursor": "Ru(tmm)(CO)₃ [tricarbonyl(trimethylenemethane)ruthenium]", "inhibitor": "SiMe₂(NMe₂)₂ [bis(dimethylamino)dimethylsilane]", "co-reactant": "H₂ [hydrogen]", "series": ["Selective deposition: Ru(tmm)(CO)₃ [tricarbonyl(trimethylenemethane)ruthenium], after SiMe₂(NMe₂)₂ [bis(dimethylamino)dimethylsilane], on two surfaces. The first is each member in turn, and the second is methylated amorphous SiO₂ (a model of SiOCH), with 2.8 Si–CH₃ and 1.4 OH per nm²", "Selective deposition: each precursor, after SiMe₂(NMe₂)₂ [bis(dimethylamino)dimethylsilane], on two surfaces. The first is bare Ru(0001), and the second is methylated amorphous SiO₂ (a model of SiOCH), with 2.8 Si–CH₃ and 1.4 OH per nm²", "Selective deposition: Ru(tmm)(CO)₃ [tricarbonyl(trimethylenemethane)ruthenium], after each inhibitor, on two surfaces. The first is bare Ru(0001), and the second is methylated amorphous SiO₂ (a model of SiOCH), with 2.8 Si–CH₃ and 1.4 OH per nm²", "Selective deposition: Ru(tmm)(CO)₃ [tricarbonyl(trimethylenemethane)ruthenium], after SiMe₂(NMe₂)₂ [bis(dimethylamino)dimethylsilane], on two surfaces. The first is bare Ru(0001), and the second is each member in turn"], "method": "Plane-wave PAW DFT, on periodic slabs. Learned potentials quenched any glass and proposed the poses and paths, and r²SCAN+rVV10 refined the lowest, so it gives the structures, bond lengths and charges. The other functionals' energies are single points on those structures, with hybrids only where the slab has a gap. A lower pose or path may exist, and only a few sorts of first reaction were searched. On a layer those were up to three sorts at what is left of the surface, and one attack on the inhibitor.", "known_errors": "Such calculations failed our test of whether they predict a measured selectivity. A kinetic rule, which we fixed beforehand, turned their energies into a call of growth on one surface, on the other, or with no selectivity. It was right for 22 of 50 published cases (44%), where always saying “no selectivity” is right for 25. Of the 25 selective cases it got 6 and had 3 backwards, and it called 9 of the other 25 selective. Where all the functionals agreed it was right for 19 of 38. On 24 further cases it got 11, as does that same guess. This tests the slabs, the energies and that rule together, and says nothing of any one energy's accuracy. The simpler comparisons of rates that are given here weren't tested themselves, and neither they nor the methods' agreement should be read as a forecast of whether or where a film grows. Each surface is one small, ideal patch, which is taken to stay as it is. A rate is that of the most reactive site that was found, however scarce, so a face with few such sites can seem as reactive as one with many. Steps, grain boundaries, dirt, later reactions, the precursor's decomposition in the gas and the growth of nuclei are left out, so a ratio of first steps' rates isn't a film's selectivity. This method's transition states missed our check against measurements: r²SCAN+rVV10 put 18 of 19, mostly of small molecules on silicon and metals, lower against the gas than experiments do, and was off by 0.38 eV on average (76% of their mean size, or 3.7 decades in a rate at 250 °C), and rev-vdW-DF2 by 0.30 eV (59%). A second check judged r²SCAN+rVV10's mean errors by pass marks that we fixed beforehand. Its measurements are mostly of small molecules, and its desorptions mostly of weakly bound ones, near 200 K. The 55 free-energy barriers to desorption from metals were 22% off, mostly too high, which passes, but is no better than guessing one value for all (rev-vdW-DF2 was 30% off, mostly too low, and misses). Without Au and Ag r²SCAN+rVV10's error is 32%, which would miss. The 31 on bare oxides and graphite were 18% off, which passes (rev-vdW-DF2 was 29% off, and misses). The 20 prefactors of desorption were 1.5 decades off, mostly too high, which only just passes, but is no better than guessing one value for all. The 16 free-energy barriers to a first reaction on metals were 26% off, mostly too low, which misses (rev-vdW-DF2 was 26% off, mostly too low, and misses). The 14 free-energy barriers to a layer's decomposition on metals were 51% off, mostly too high, which misses, and is no better than guessing one value for all (rev-vdW-DF2 was 50% off, and misses). The worst was four times too high, in a perfect layer that left its fragments no free site, and 3 more layers gave no value. The 10 chances that a precursor reacts at a collision were 4.2 decades off, too high in 8, which misses, and is no better than guessing one value for all (rev-vdW-DF2 was 4.0 decades off, too high in 8, and misses). About half of those references are our estimates from the dose that saturates a face, whereas the calculation is for its best site. The 12 chances that H₂ or CH₄ reacts at a collision with a metal were 1.6 decades off, too high in 12, which passes (rev-vdW-DF2 was 1.0 decades off, too high in 10, and passes). The 43 full layers' densities were 27% off, which misses. On metals the outcome was right for 42 of 43 molecules that react on heating, and 18 of 27 that leave whole, which misses. Another 5 of its slowest cases hadn't ended. No rate was checked for a precursor of Mo, Ru or Hf, on a native oxide, or for any precursor on a layer. The SiOCH slab may not be in its lowest form. ", "definitions": "Energies are electronic ones, in eV, with no zero-point term. A binding energy, a top and a reaction energy count from the surface and the molecule apart, and are negative where they lie lower. A reaction's top is its highest saddle, or what stands in for one, and its products may lie higher still. Its barrier is that top above the whole molecule's bound state, as it's given. No barrier was searched between that state and the gas or a path's start, so the desorption barrier is taken as the binding's size. A reaction's values are those of the site where its path was followed, and its product may lie lower at another. A table of the fastest reaction's rates takes each method's own fastest at each temperature. But on a layer each reaction's way in from the gas was followed too, and gives the top where it's the harder step. A layer's loss counts from the intact layer, with any co-reactant apart. It's that of one of the better-held molecules, so a weaker one may go sooner, and the last ones later. A method that has no value for it is given r²SCAN+rVV10's in the fates. Those and the uptakes are a freshly dosed layer's, before any co-reactant. A star marks what is bound to the surface, and ·H a molecule or ligand that has taken up a hydrogen.", "rates": {"about": "Rates are by transition-state theory, from each named method's energies on r²SCAN+rVV10's structures, with a value for each temperature. The spread is the range of the methods' logarithms. rev-vdW-DF2 and optB88-vdW are close kin, so their agreement shows little. Gases are ideal, with their translation, rigid rotation, symmetry number and spin. Calculated vibrations are r²SCAN+rVV10's harmonic ones, of the whole molecule and of the surface's light atoms that it engages. A small imaginary one counts as real, and any under 50 cm⁻¹ is raised to that. Estimated vibrations come from a rule of ours, which turns a gas's rigid motions into soft vibrations and is fitted to calculated ones, so their prefactors are only typical ones. On 919 calculated states, most of them outside that fit, it misses the free energy's thermal part by 12% on average (about 13-fold in a rate at 280 °C), and by far more with bulky ligands, so it's shifted to match a like calculated state where there is one. For a bulky precursor that is bonded or reacting on an insulator's layer, that shift instead comes from fits of ours to how tightly its structure is held, made on about 4,000 calculated states. With each face left out in turn, they miss those states' thermal part by 5% on average (about threefold in a rate at 250 °C). They're less sure in the most crowded states, and at a top that is no saddle. On a conductor's layer the same fits are used, and are less sure, since they were made on insulators. They're corrected there by half of their mean miss on the clean face, for that precursor or else for others. Every site is taken to cover 0.2 nm², to match the calculated one, to ignore its neighbours and to trap each molecule that strikes it while it's empty. Desorption follows from that by detailed balance. “At once” marks a constant over kT/h, about 10¹³ s⁻¹, where this theory fails and no spread is given. A reaction's rate is how fast an unreacted site is converted for good, if that were its only reaction. A product can fall back until its by-product leaves, or until a further step uses it up, which is assumed to take a second. Only the time that a site spends unreacted is counted, so a rate can exceed that step's. A layer's group that leaves as a molecule counts as lost only once it's in the gas. An H atom that splits off an arriving molecule on a metal is assumed not to return. The rate includes the wait for a molecule, so it can't exceed the collisions, and methods that all reach that limit may still differ on the barrier. Tunnelling, other conformers and a weakly bound molecule's free gliding are left out, so the spread isn't the whole error. These are single steps on an ideal face, and not rates of growth.", "celsius": [150, 250, 350], "pressures_Pa": {"precursor": 10, "inhibitor": 100, "co-reactant": 100}}, "surfaces": {"Ru(0001)": {"is": "bare Ru(0001)", "work_function_eV": {"r²SCAN+rVV10": 5.15}}, "SiOCH": {"is": "methylated amorphous SiO₂ (a model of SiOCH), with 2.8 Si–CH₃ and 1.4 OH per nm²", "note": "This is one patch of 1.5 nm² of one glass, whose sites differ from each other and from other patches'. It has strained small rings, and hollows about 5 Å deep. Its methyls are all on top, where a real low-k film also has them inside, and often pores.", "slab's_band_edges_from_the_vacuum_eV": {"r²SCAN+rVV10": {"highest_filled": -7.73, "lowest_empty": -1.43}, "HSE06-D3(BJ)": {"highest_filled": -8.57, "lowest_empty": -1.24}}}}, "precursor_on_the_clean_surfaces": {"Ru(0001)": {"doubts": ["Some of these results are doubtful; see the notes after them."], "whole_molecule": {"held_by": "10 bonds between its C and the face's Ru, 3 bonds between its Ru and the face's Ru and 1 bond between its O and the face's Ru", "shortest_distances_Å": {"its C to the face's Ru": 2.0, "its Ru to the face's Ru": 2.66, "its O to the face's Ru": 2.19}, "its_most_stretched_bond": "Ru–C, by 61%", "bader_charge_of_the_bound_molecule_e": -1.39, "binding_energy_eV": {"r²SCAN+rVV10": -4.17, "rev-vdW-DF2": -3.54, "optB88-vdW": -3.2, "spread": "0.97 eV (23%)"}, "vibrations": "calculated", "desorption": {"log10_prefactor_per_second_at_250_C": 18.9, "log10_rate_constant_per_second": {"r²SCAN+rVV10": [-32.3, -22.5, -15.8], "rev-vdW-DF2": [-24.7, -16.3, -10.7], "optB88-vdW": [-20.7, -13.1, -8.0], "spread": [11.6, 9.4, 7.8]}}}, "fastest_reaction_by_r²SCAN+rVV10_at_250_C": {"equation": "Ru(tmm)(CO)₃ → C₇H₅O₃Ru* + H*, by C–H scission", "doubts": ["Its top is the highest structure on the lowest way through all that DFT's search calculated, and may be no true saddle.", "Some of these results are doubtful; see the notes after them."], "sort": "scission of one of its C–H bonds", "lengths_at_its_top_Å": {"C–H, parting": 1.57}, "bader_charge_of_the_gas's_atoms_at_its_end_e": -1.74, "reaction_energy_eV": {"r²SCAN+rVV10": -4.55, "rev-vdW-DF2": -3.88, "optB88-vdW": -3.49, "spread": "1.06 eV (23%)"}, "vibrations": "calculated", "log10_prefactor_per_second_at_250_C": 13.1, "notes_on_the_results": {"doubts": ["An approximate top stands in for its transition state, so its rate is rough."]}}, "other_reactions": [{"equation": "Ru(tmm)(CO)₃ → Ru(tmm)(CO)₂* + CO*", "doubts": ["Some of these results are doubtful; see the notes after them."], "r²SCAN+rVV10": {"reaction_energy_eV": -4.26}, "notes_on_the_results": {"doubts": ["At 250 °C its product mostly falls back.", "Its top has no imaginary vibration among the atoms that were moved, so it's very flat, or needs more of the face to move.", "Its reaction energy is that of a lower form of the product, to which no way was calculated."]}}], "notes_on_the_results": {"doubts": ["The bound molecule has a bond far longer than in the gas (Ru–C, by 61%), so it's only loosely called whole. Its binding, and the barriers that count from it, are those of a molecule that has already opened or partly come apart."]}}, "SiOCH": {"cell": "1.45 nm², 109 atoms before the gas, 1×1 k-points and 540 eV", "whole_molecule": {"held_by": "1 hydrogen bond between its O and the face's H", "shortest_distances_Å": {"its O to the face's H": 2.1}, "bader_charge_of_the_bound_molecule_e": 0.0, "binding_energy_eV": {"r²SCAN+rVV10": -0.62, "rev-vdW-DF2": -0.55, "optB88-vdW": -0.78, "HSE06-D3(BJ)": -0.7, "ωB97M-V": -0.64, "spread": "0.23 eV (37%)"}, "vibrations": "calculated", "desorption": {"log10_prefactor_per_second_at_250_C": 17.4, "log10_rate_constant_per_second": {"r²SCAN+rVV10": [11.4, 12.6, "at once"], "rev-vdW-DF2": [12.3, "at once", "at once"], "optB88-vdW": [9.5, 11.0, 12.0], "HSE06-D3(BJ)": [10.5, 11.8, 12.7], "ωB97M-V": [11.2, 12.4, "at once"], "spread": [2.8, null, null]}}}, "fastest_reaction_by_r²SCAN+rVV10_at_250_C": {"equation": "O–H* + Ru(tmm)(CO)₃ → O–Ru(CO)₃(tmm·H)*", "doubts": ["Some of these results are doubtful; see the notes after them."], "sort": "addition of the face's O–H to its tmm ligand and its Ru", "lengths_at_its_top_Å": {"O–H, parting": 0.99, "H–C, forming": 1.87, "Ru–O, forming": 2.7}, "bader_charge_of_the_gas's_atoms_at_its_end_e": 0.73, "reaction_energy_eV": {"r²SCAN+rVV10": -0.94, "rev-vdW-DF2": -0.77, "optB88-vdW": -1.09, "HSE06-D3(BJ)": -0.95, "ωB97M-V": -1.05, "spread": "0.32 eV (34%)"}, "vibrations": "calculated", "log10_prefactor_per_second_at_250_C": 13.0, "notes_on_the_results": {"doubts": ["By r²SCAN+rVV10 at 250 °C its product mostly falls back, so its rate rests on the assumed further step, and would be higher if that is quicker.", "Its saddle is very loose, or another motion's.", "Its reaction energy is that of a lower form of the product, to which no way was calculated."]}}, "other_reactions": [{"equation": "Ru(tmm)(CO)₃ → Ru(tmm)(CO)₂* + CO", "r²SCAN+rVV10": {"reaction_energy_with_the_by_product_in_the_gas_eV": 1.17}}]}}, "inhibitor_on_the_clean_surfaces": {"Ru(0001)": {"whole_molecule": {"held_by": "2 bonds between its N and the face's Ru", "shortest_distances_Å": {"its N to the face's Ru": 2.3}, "its_most_stretched_bond": "Si–N, by 4%", "bader_charge_of_the_bound_molecule_e": 0.05, "binding_energy_eV": {"r²SCAN+rVV10": -2.08, "rev-vdW-DF2": -1.63, "optB88-vdW": -1.66, "spread": "0.45 eV (22%)"}, "vibrations": "calculated", "desorption": {"log10_prefactor_per_second_at_250_C": 20.5, "log10_rate_constant_per_second": {"r²SCAN+rVV10": [-3.6, 1.0, 4.1], "rev-vdW-DF2": [1.7, 5.3, 7.8], "optB88-vdW": [1.4, 5.0, 7.5], "spread": [5.3, 4.3, 3.7]}}}, "fastest_reaction_by_r²SCAN+rVV10_at_250_C": {"equation": "SiMe₂(NMe₂)₂ → C₆H₁₇N₂Si* + H*, by C–H scission", "doubts": ["Some of these results are doubtful; see the notes after them."], "sort": "scission of one of its C–H bonds", "lengths_at_its_top_Å": {"C–H, parting": 1.42}, "bader_charge_of_the_gas's_atoms_at_its_end_e": -0.55, "reaction_energy_eV": {"r²SCAN+rVV10": -2.75, "rev-vdW-DF2": -2.23, "optB88-vdW": -2.15, "spread": "0.60 eV (22%)"}, "vibrations": "calculated", "log10_prefactor_per_second_at_250_C": 12.3, "notes_on_the_results": {"doubts": ["Its reaction energy is that of a lower form of the product, to which no way was calculated."]}}, "other_reactions": [{"equation": "SiMe₂(NMe₂)₂ → SiMe₂(NMe₂)* + NMe₂*", "r²SCAN+rVV10": {"reaction_energy_eV": -2.41}, "notes_on_the_results": {"doubts": ["At 250 °C its product mostly falls back."]}}]}, "SiOCH": {"cell": "1.45 nm², 109 atoms before the gas, 1×1 k-points and 540 eV", "whole_molecule": {"held_by": "1 hydrogen bond between its N and the face's H", "shortest_distances_Å": {"its N to the face's H": 1.6}, "bader_charge_of_the_bound_molecule_e": 0.1, "binding_energy_eV": {"r²SCAN+rVV10": -0.92, "rev-vdW-DF2": -0.86, "optB88-vdW": -1.1, "HSE06-D3(BJ)": -0.95, "ωB97M-V": -0.9, "spread": "0.24 eV (26%)"}, "vibrations": "calculated", "desorption": {"log10_prefactor_per_second_at_250_C": 18.3, "log10_rate_constant_per_second": {"r²SCAN+rVV10": [8.5, 10.4, 11.6], "rev-vdW-DF2": [9.1, 10.8, 12.0], "optB88-vdW": [6.3, 8.6, 10.1], "HSE06-D3(BJ)": [8.0, 10.0, 11.3], "ωB97M-V": [8.6, 10.5, 11.7], "spread": [2.8, 2.2, 1.9]}}}, "fastest_reaction_by_r²SCAN+rVV10_at_250_C": {"equation": "O–H* + SiMe₂(NMe₂)₂ → O–SiMe₂(NMe₂)* + HNMe₂", "sort": "exchange of its NMe₂ with the face's O–H", "lengths_at_its_top_Å": {"O–H, parting": 1.72, "H–N, forming": 1.04, "Si–O, forming": 2.26}, "reaction_energy_with_the_by_product_in_the_gas_eV": {"r²SCAN+rVV10": -1.1, "rev-vdW-DF2": -1.01, "optB88-vdW": -1.2, "HSE06-D3(BJ)": -1.18, "ωB97M-V": -1.14, "spread": "0.19 eV (17%)"}, "desorption_barrier_of_the_by_product_eV": {"r²SCAN+rVV10": 0.42, "rev-vdW-DF2": 0.39, "optB88-vdW": 0.57, "HSE06-D3(BJ)": 0.47, "ωB97M-V": 0.46, "spread": "0.18 eV (43%)"}, "vibrations": "calculated", "log10_prefactor_per_second_at_250_C": 11.1}}}, "inhibitor_layers": {"Ru(0001)": {"form": "a layer of SiC₆H₁₇N₂ from SiMe₂(NMe₂)₂, held by C–Ru and N–Ru bonds (SiMe₂(NMe₂)₂ → SiC₆H₁₇N₂* + ½ H₂)", "molecules_in_the_cell": 3, "molecules_per_nm2": 1.9, "height_Å": 5.5, "bonds_to_the_face": {"C–Ru": {"for_each_molecule": 1.7, "mean_Å": 2.22}, "N–Ru": {"for_each_molecule": 1.3, "mean_Å": 2.29}}, "share_of_the_face_hidden_from_above": 0.93, "widest_opening_from_above_Å": 1.3, "widest_opening_with_one_missing_Å": 5.4, "energy_of_adding_the_first_eV": {"r²SCAN+rVV10": -2.2, "rev-vdW-DF2": -1.79, "optB88-vdW": -1.77, "spread": "0.43 eV (20%)"}, "loss_by_heat": {"equation": "C₆H₁₇N₂Si* → CH₂* + C₅H₁₅N₂Si*", "doubts": ["Only the scission of one of each molecule's Si–C bonds was searched. Its other bonds may part far sooner.", "Some of these results are doubtful; see the notes after them."], "reaction_energy_eV": {"r²SCAN+rVV10": -0.59, "rev-vdW-DF2": -0.53, "optB88-vdW": -0.32, "spread": "0.27 eV (46%)"}, "vibrations": "calculated and estimated", "log10_rate_of_crossing_its_top_per_molecule_per_second": {"r²SCAN+rVV10": [10.8, 11.1, 11.4], "rev-vdW-DF2": [10.8, 11.2, 11.4], "optB88-vdW": [8.9, 9.6, 10.1], "spread": [1.9, 1.6, 1.3]}, "notes_on_the_results": {"doubts": ["By r²SCAN+rVV10 at 250 °C its product mostly falls back, so its rate of crossing is an upper limit on its decomposing by this path.", "In C₆H₁₇N₂Si* → CH₂* + C₅H₁₅N₂Si* nothing was followed to the gas. Its products were reached by no joined path, and may still lie far above their lowest places. So the molecule may decompose nearly as fast as it crosses that top.", "Its reaction energy is that of a lower form of the product, to which no way was calculated."]}}, "loss_by_H₂": {"equation": "C₆H₁₇N₂Si* + H₂ → SiMe₂(NMe₂)₂ + H*", "doubts": ["Some of these results are doubtful; see the notes after them."], "reaction_energy_with_the_by_product_in_the_gas_eV": {"r²SCAN+rVV10": 0.63, "rev-vdW-DF2": 0.38, "optB88-vdW": 0.56, "spread": "0.25 eV (40%)"}, "vibrations": "calculated", "log10_rate_per_molecule_per_second": {"r²SCAN+rVV10": [0.7, 1.6, 2.1], "rev-vdW-DF2": [0.1, 0.9, 1.4], "optB88-vdW": [-0.5, 0.5, 1.1], "spread": [1.2, 1.1, 1.0]}, "notes_on_the_results": {"doubts": ["The layer is crowded, in that its weakest molecule gains 1.4 eV less than a lone one in r²SCAN+rVV10. Any one molecule's loss can relieve that, so a fast loss may only thin the layer."]}}}, "SiOCH": {"form": "a layer of SiC₄H₁₂N from SiMe₂(NMe₂)₂, held by Si–O bonds, in place of some of the face's H (SiMe₂(NMe₂)₂ + H* → SiC₄H₁₂N* + C₂H₇N)", "doubts": ["Some of these results are doubtful; see the notes after them."], "molecules_in_the_cell": 1, "molecules_per_nm2": 0.7, "height_Å": 3.2, "bonds_to_the_face": {"Si–O": {"for_each_molecule": 1.0, "mean_Å": 1.64}}, "share_of_the_face_hidden_from_above": 0.26, "widest_opening_from_above_Å": 9.1, "face's_protons_left_in_the_cell": {"O–H": 1}, "energy_of_adding_the_first_eV": {"r²SCAN+rVV10": -1.12, "rev-vdW-DF2": -1.04, "optB88-vdW": -1.25, "HSE06-D3(BJ)": -1.21, "ωB97M-V": -1.17, "spread": "0.21 eV (19%)"}, "loss_by_H₂": {"equation": "C₄H₁₂NSi* + H₂ → C₄H₁₃NSi + H*", "reaction_energy_with_the_by_product_in_the_gas_eV": {"r²SCAN+rVV10": 1.63, "rev-vdW-DF2": 1.53, "optB88-vdW": 1.8, "HSE06-D3(BJ)": 1.63, "ωB97M-V": 1.66, "spread": "0.27 eV (17%)"}, "vibrations": "calculated", "log10_rate_per_molecule_per_second": {"r²SCAN+rVV10": [-27.3, -21.5, -17.5], "rev-vdW-DF2": [-25.9, -20.4, -16.6], "optB88-vdW": [-27.0, -21.2, -17.3], "HSE06-D3(BJ)": [-27.5, -21.6, -17.6], "ωB97M-V": [-28.9, -22.8, -18.6], "spread": [3.0, 2.4, 2.0]}}, "notes_on_the_results": {"doubts": ["The layer that we call full hides 26% of the face, not counting the face's own groups, and has an opening 9.1 Å wide. One more molecule can be added, and only our criterion on its energy stops the layer there."]}}}, "precursor_on_a_full_layer": {"Ru(0001)": {"note": "These take the layer as given, though r²SCAN+rVV10 doesn't show it to stay at 150 or 250 or 350 °C.", "cell": "1.57 nm², with 178 atoms in the slab and its layer, 2×2 k-points and a cutoff of 540 eV", "whole_molecule": {"held_by": "no bond or hydrogen bond, going by distances", "shortest_distances_Å": {"its O to an inhibitor's H": 2.48}, "height_of_its_Ru_above_the_undisturbed_layer's_highest_heavy_atom_Å": 1.5, "bader_charge_of_the_bound_molecule_e": -0.04, "binding_energy_eV": {"r²SCAN+rVV10": -0.51, "rev-vdW-DF2": -0.39, "optB88-vdW": -0.63, "spread": "0.24 eV (47%)"}, "vibrations": "estimated", "desorption": {"log10_rate_constant_per_second": {"r²SCAN+rVV10": [12.9, "at once", "at once"], "rev-vdW-DF2": ["at once", "at once", "at once"], "optB88-vdW": [11.4, 12.6, "at once"]}}}, "fastest_reaction_by_r²SCAN+rVV10_at_250_C": {"equation": "Ru(tmm)(CO)₃ → C₇H₅O₃Ru* + H*, by C–H scission", "doubts": ["Some of these results are doubtful; see the notes after them."], "sort": "scission of one of its C–H bonds", "lengths_at_its_top_Å": {"C–H, parting": 1.56}, "reaction_energy_eV": {"r²SCAN+rVV10": -0.39, "rev-vdW-DF2": 0.03, "optB88-vdW": -0.02, "spread": "0.42 eV (108%)"}, "vibrations": "estimated", "log10_prefactor_per_second_at_250_C": 11.5, "notes_on_the_results": {"doubts": ["By r²SCAN+rVV10 at 250 °C its H could return within a second, so its rate holds only if that H is carried off.", "Its saddle wasn't followed down to the reactants and the products.", "The search moved inhibitors by up to 3.2 Å across the face, and the energies include that. No barrier to those moves was calculated, so the layer may block more than this shows."]}}, "other_reactions": [{"equation": "[C₆H₁₇N₂Si]* + Ru(tmm)(CO)₃ → [C₆H₁₇N₂Si]Ru(tmm)(CO)₂* + CO, where the inhibitor's group is in square brackets", "doubts": ["Its by-product was started where a simple model of dispersion holds it well, so it may bind more strongly elsewhere on the surface.", "Some of these results are doubtful; see the notes after them."], "r²SCAN+rVV10": {"reaction_energy_with_the_by_product_in_the_gas_eV": 0.87}, "notes_on_the_results": {"doubts": ["Its saddle wasn't followed down to the reactants and the products."]}}]}, "SiOCH": {"cell": "1.45 nm², with 126 atoms in the slab and its layer, 1×1 k-points and a cutoff of 540 eV", "whole_molecule": {"held_by": "no bond or hydrogen bond, going by distances", "shortest_distances_Å": {"its H to the face's Si": 2.91}, "height_of_its_Ru_above_the_undisturbed_layer's_highest_heavy_atom_Å": -0.1, "bader_charge_of_the_bound_molecule_e": -0.01, "binding_energy_eV": {"r²SCAN+rVV10": -0.59, "rev-vdW-DF2": -0.53, "optB88-vdW": -0.8, "HSE06-D3(BJ)": -0.67, "ωB97M-V": -0.62, "spread": "0.27 eV (46%)"}, "vibrations": "estimated", "desorption": {"log10_prefactor_per_second_at_250_C": 17.6, "log10_rate_constant_per_second": {"r²SCAN+rVV10": [11.8, 13.0, "at once"], "rev-vdW-DF2": [12.5, "at once", "at once"], "optB88-vdW": [9.3, 10.9, 12.0], "HSE06-D3(BJ)": [10.9, 12.2, 13.0], "ωB97M-V": [11.4, 12.6, "at once"], "spread": [3.2, null, null]}}}, "fastest_reaction_by_r²SCAN+rVV10_at_250_C": {"equation": "O–H* + Ru(tmm)(CO)₃ → O–Ru(CO)₃(tmm·H)*", "doubts": ["Some of these results are doubtful; see the notes after them."], "sort": "addition of the face's O–H to its tmm ligand and its Ru", "lengths_at_its_top_Å": {"O–H, parting": 1.13, "H–C, forming": 1.52, "Ru–O, forming": 2.19}, "reaction_energy_eV": {"rev-vdW-DF2": 0.0, "optB88-vdW": -0.39, "HSE06-D3(BJ)": -0.1, "ωB97M-V": -0.26}, "vibrations": "estimated", "log10_prefactor_per_second_at_250_C": 12.4, "notes_on_the_results": {"doubts": ["By r²SCAN+rVV10 at 250 °C its product mostly falls back, so its rate rests on the assumed further step, and would be higher if that is quicker.", "Its saddle wasn't followed down to the reactants and the products.", "Its product is a lower form that another search met, perhaps at another place, and no path to that form was searched."]}}, "other_reactions": [{"equation": "[C₄H₁₂NSi]* + Ru(tmm)(CO)₃ → [C₄H₁₂NSi]Ru(tmm)(CO)₂* + CO, where the inhibitor's group is in square brackets", "doubts": ["Some of these results are doubtful; see the notes after them."], "r²SCAN+rVV10": {"reaction_energy_with_the_by_product_in_the_gas_eV": 0.77}, "notes_on_the_results": {"doubts": ["Its saddle wasn't followed down to the reactants and the products."]}}]}}, "precursor_on_a_layer_with_one_molecule_missing": {"Ru(0001)": {"note": "These take the layer as given, though r²SCAN+rVV10 doesn't show it to stay at 150 or 250 or 350 °C.", "cell": "1.57 nm², with 152 atoms in the slab and its layer, 2×2 k-points and a cutoff of 540 eV", "not_searched": ["No further reaction was searched, since in the learned potential the precursor reacts freely with the face itself."], "whole_molecule": {"held_by": "bonding of its C to the face's Ru, bonding of its O to the face's Ru and bonding of its Ru to the face's Ru", "shortest_distances_Å": {"its C to the face's Ru": 2.04}, "height_of_its_Ru_above_the_undisturbed_layer's_highest_heavy_atom_Å": -2.4, "bader_charge_of_the_bound_molecule_e": -1.74, "binding_energy_eV": {"r²SCAN+rVV10": -3.38, "rev-vdW-DF2": -2.74, "optB88-vdW": -2.5, "spread": "0.88 eV (26%)"}, "vibrations": "estimated", "desorption": {"log10_prefactor_per_second_at_250_C": 19.5, "log10_rate_constant_per_second": {"r²SCAN+rVV10": [-20.5, -12.8, -7.7], "rev-vdW-DF2": [-13.0, -6.7, -2.5], "optB88-vdW": [-10.0, -4.3, -0.5], "spread": [10.5, 8.5, 7.2]}}}}, "SiOCH": "The cell holds one molecule, so this is the clean surface."}, "comparison": {"about": "These are calculated steps on ideal slabs, and no forecast of whether or where a film grows, even where the methods agree. A rule that we built on such steps called 22 of 50 published cases of selective deposition rightly (44%), where always saying “no selectivity” gets 25. What follows comes from the same states as the rates above. The precursor's uptake is how often an empty site gains it for at least a second. Where the bound molecule stays that long, every collision is assumed to count, less any that a calculated saddle before that state turns back. Otherwise it's the collisions times the chance of its likeliest reaction that leaves its central atom there. It has a range where a product can fall back or carry that atom off, or where the whole molecule, if it ignored its neighbours, would fill most sites but leaves within a second, as the further step that uses that state up takes a second or no time. Where r²SCAN+rVV10 has a by-product leave within that second, its calculated exit is the further step, and gives no range. By our own criterion the inhibitor stays where a lone molecule takes the layer's form within 100 s at 100 Pa, and then can't return to the gas within a second. A form that loses an H to a metal, or an acidic one to a bare metallic nitride's N or a metal's adsorbed O (whose hop to the metal is assumed), stays instead unless it's over 0.2 eV uphill in free energy, with that H adsorbed or gone as H₂ at 0.1 Pa, and always where we lack the H's energy. The layer is then taken to be complete, unless heat removes one of its molecules, or takes one over the top of a scission on a metal (other than a β hydrogen's), within a second, which may only thin it, and the precursor then has no rate. Nor has it where a form that wouldn't last crosses such a top, or loses one of two fragments other than H, sooner than it returns to the gas. Otherwise, where no form stays the surface is taken to be clean, though a few molecules may still break there, and where only another form does, whose layer wasn't calculated, the precursor has no rate. A layer is full by our own cut-off on what a further molecule gains, and a missing molecule's site is as it was before the inhibitor came. Further bonds, cross-links and reactions of a molecule's leftover ligands are left out, and only a few sorts of loss were searched. A form that has given off a by-product is assumed not to return, though on a hydroxylated oxide it might, by taking a neighbouring OH's proton.", "the_inhibitor's_fate": {"Ru(0001)": {"note": "These leave out a possible way of decomposing, which wasn't searched.", "r²SCAN+rVV10": ["thins or decomposes", "thins or decomposes", "thins or decomposes"], "rev-vdW-DF2": ["thins or decomposes", "thins or decomposes", "thins or decomposes"], "optB88-vdW": ["thins or decomposes", "thins or decomposes", "thins or decomposes"]}, "SiOCH": {"note": "These leave out its decomposition, which has no calculated rate.", "r²SCAN+rVV10": ["stays", "stays", "stays"], "rev-vdW-DF2": ["stays", "stays", "stays"], "optB88-vdW": ["stays", "stays", "stays"], "HSE06-D3(BJ)": ["stays", "stays", "stays"], "ωB97M-V": ["stays", "stays", "stays"]}}, "log10_of_the_precursor's_uptake_on_Ru(0001)_over_that_on_SiOCH": {"without the inhibitor": {"r²SCAN+rVV10": [11.0, 10.3, "8.9 to 11.4"], "rev-vdW-DF2": [11.2, "9.9 to 11.8", "9.0 to 12.7"], "optB88-vdW": [8.2, "7.5 to 8.8", "7.0 to 10.2"], "spread": [3.0, 3.0, 2.5]}}, "at_250_C": {"the inhibitor": "By r²SCAN+rVV10, on Ru(0001) the inhibitor thins or decomposes, and on SiOCH it stays. On Ru(0001) heat breaks up a better-held molecule of the layer in very roughly 10^-11 s (C₆H₁₇N₂Si* → CH₂* + C₅H₁₅N₂Si*, -0.6 eV), though its fragments may rejoin. What that leaves can differ from the calculated gap. On Ru(0001) H₂ removes a better-held molecule of the layer in about 10^-2 s (C₆H₁₇N₂Si* + H₂ → SiMe₂(NMe₂)₂ + H*, +0.6 eV), which may only thin it, as it's crowded. What that leaves can differ from the calculated gap. On SiOCH one more molecule would still lower the free energy, by about 0.5 eV, so a real layer may be denser, and may block better. On SiOCH the layer that we call full hides only 26% of the face, not counting any groups of the face's own. On SiOCH each of its molecules keeps a reactive group on its Si, whose further reactions are left out. On SiOCH no rate is given for the layer's loss by heat.", "without the inhibitor": "By r²SCAN+rVV10, on Ru(0001) the precursor binds by 4.2 eV and stays, and is assumed to be taken up at every collision, which is an upper limit, as any barrier on its way in is left out. On Ru(0001) its bound state already has a bond far longer than in the gas, and so is partly reacted. On SiOCH the precursor is taken up by reacting (O–H* + Ru(tmm)(CO)₃ → O–Ru(CO)₃(tmm·H)*), at about 10^-6 s⁻¹. On SiOCH that reaction may have an easier way than the one that is given, so the rate may be too low. Its calculated uptake is at least tenfold faster on Ru(0001) by all 3 methods."}}}